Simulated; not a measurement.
{"material": "amorphous As₅₀Se₃₇Te₁₃", "family": "selector and phase-change alloys", "design": {"base": "As", "second": "Se", "second_percent": 37, "third": "Te", "third_percent": 13, "fourth": null, "fourth_percent": 0}, "nominal_atomic_percent": {"As": 50.0, "Se": 37.0, "Te": 13.0}, "method": "One cell of this glass, which learned potentials quenched from the melt and DFT then relaxed. One cell's values scatter about the glass's. The melts were cooled under a load, which was chosen to bring six trial glasses near their measured densities. So fast a quench leaves more disorder than a real glass has, and the composition may really crystallise or unmix. VASP then calculated the cells in r²SCAN+rVV10 at one k-point, without spin. A cell counts as relaxed if no force is over 0.15 eV/Å. A learned potential proposes how the ions follow a strain or a field, and directions in which it slides are pinned. That can leave one cell's modulus a fifth too high. The moduli are Voigt's averages, an upper bound. Neighbours are counted within 0.4 Å of the sum of their covalent radii but not across four-membered rings, and their means are over the atoms. The mean bond length averages each kind of bond's median. The formation energy is from the elements' crystals and molecules, whose runs had their own cutoff and k-meshes, with no correction. The electrons' responses are plain r²SCAN's. The spectrum is of independent electrons on a finer mesh, with the empty bands raised by HSE06's shift. Tauc's line is fitted where α is 100,000 to 400,000 per cm. The index is at 1550 nm, from that spectrum alone. The index leaves out the defects' absorption, below the Tauc gap or under 0.25 eV in r²SCAN. A nearly gapless cell's index can be a fifth from the others'.", "check_against_measurements": {"summary": "Against measurements on chalcogenide films and glasses, this method's mean error, and its root-mean-square error in a change, were: density 3% low and 4% (32 cases, and 1 with no value); Young's modulus 14% low and 20% (32 cases); index 7% high and 11% (18 cases); dielectric constant κ 4% high and 24% (8 cases, and 2 with no value); Tauc gap 22% low and 29% (27 cases). Over amorphous materials of all sorts, they were 1% high and 2% for 50 bond lengths, and 1% high and 13% for 53 coordination numbers. Between like materials the Tauc gap did no better than predicting no change. There were too few cases to judge dielectric constant κ. No formation energy or thermal conductivity was compared.", "properties": {"density": {"bar": "met", "least_change_taken_as_resolved": "10%"}, "Young's modulus": {"bar": "missed, with an error in a change of 20%, against a bar of 13% and 44% for predicting no change", "least_change_taken_as_resolved": "22%"}, "refractive index": {"bar": "missed, with an error in a change of 11%, against a bar of 3.5% and 22% for predicting no change", "least_change_taken_as_resolved": "13%"}, "mean bond length": {"bar": "missed, with an error in a change of 2.7% among films, against a bar of 2% and 22% for predicting no change", "least_change_taken_as_resolved": "4%"}, "mean coordination number": {"bar": "missed, with an error in a change of 13% (15% among films), against a bar of 10% and 69% for predicting no change", "least_change_taken_as_resolved": "17%"}}, "failed": {"Tauc gap, between like materials": "an error in a change of 29%, against a bar of 9% and 24% for predicting no change"}}, "atoms_in_the_cell": {"As": 50, "Se": 37, "Te": 13}, "density_g_per_cm3": 4.687, "youngs_modulus_gpa": 19.079, "mean_coordination": 2.5, "mean_bond_length_angstrom": 2.485, "formation_energy_ev_per_atom": 0.024, "bulk_modulus_gpa": 16.157, "shear_modulus_gpa": 7.32, "failures": [], "structure_from_the_learned_potential": {"cubic_cell_side_angstrom": 14.3, "positions_angstrom": {"As": [[8.698, 11.495, 13.975], [6.615, 11.431, 9.525], [5.214, 8.349, 11.003], [13.945, 10.499, 4.966], [11.084, 1.349, 0.234], [4.839, 8.343, 4.21], [3.049, 2.021, 0.666], [12.036, 3.385, 7.529], [6.119, 6.13, 11.81], [0.118, 0.298, 11.324], [4.611, 5.36, 6.26], [4.587, 11.369, 12.095], [2.652, 2.698, 8.669], [9.305, 12.126, 7.419], [12.461, 12.136, 1.922], [2.357, 12.929, 1.971], [13.253, 2.229, 5.718], [5.374, 3.354, 3.202], [4.77, 0.985, 3.691], [6.287, 0.101, 10.728], [7.387, 0.24, 1.288], [11.786, 9.431, 7.272], [0.955, 7.413, 12.597], [12.349, 7.698, 8.939], [4.29, 0.089, 1.439], [10.531, 1.623, 8.379], [10.983, 3.869, 11.931], [13.624, 6.032, 13.792], [1.373, 5.049, 0.637], [10.391, 9.847, 0.29], [10.895, 10.372, 2.721], [2.736, 12.313, 10.7], [6.828, 12.028, 7.088], [1.623, 8.981, 9.909], [1.095, 11.224, 12.239], [9.038, 11.842, 9.918], [7.337, 5.582, 9.767], [7.964, 6.441, 4.982], [11.215, 7.908, 5.338], [12.331, 14.15, 5.845], [3.104, 1.305, 12.557], [6.601, 2.301, 11.949], [1.094, 8.668, 0.496], [7.461, 9.043, 2.234], [13.653, 2.978, 9.327], [9.392, 13.132, 1.368], [2.943, 9.767, 3.361], [12.047, 1.182, 2.521], [12.684, 5.34, 3.06], [10.262, 6.324, 12.277]], "Se": [[13.233, 6.622, 5.014], [2.537, 5.66, 12.895], [7.095, 0.341, 3.674], [3.285, 10.848, 13.993], [9.15, 11.859, 3.379], [0.566, 13.316, 13.356], [12.104, 14.098, 8.233], [1.721, 9.35, 5.397], [3.706, 12.008, 3.727], [13.093, 7.896, 0.878], [12.917, 4.769, 10.804], [4.735, 3.747, 8.107], [3.498, 4.411, 4.316], [12.167, 11.378, 13.944], [11.906, 3.585, 14.169], [4.364, 3.099, 11.543], [14.211, 1.808, 1.732], [6.639, 9.056, 9.17], [6.89, 4.581, 6.065], [7.852, 3.242, 10.108], [8.675, 14.064, 10.793], [0.064, 10.784, 2.597], [5.536, 7.576, 2.033], [1.062, 4.444, 8.298], [4.86, 3.599, 0.863], [6.615, 9.958, 4.312], [9.47, 6.605, 10.057], [0.985, 2.396, 12.187], [6.678, 10.547, 0.529], [5.649, 13.45, 12.86], [2.898, 10.766, 8.871], [0.323, 8.003, 8.117], [9.884, 6.195, 6.42], [8.559, 5.052, 3.081], [9.382, 9.691, 7.328], [2.378, 1.478, 6.607], [2.034, 6.965, 1.897]], "Te": [[9.24, 1.238, 6.164], [7.986, 6.329, 13.609], [6.425, 0.33, 7.179], [13.495, 11.352, 10.165], [0.977, 0.296, 3.578], [10.455, 6.499, 2.166], [12.172, 9.159, 11.138], [8.752, 2.411, 0.691], [3.428, 6.991, 9.66], [11.898, 0.794, 11.347], [11.302, 3.21, 4.155], [3.67, 13.771, 7.442], [0.323, 12.734, 6.239]]}}, "structure_relaxed_by_dft": {"cubic_cell_side_angstrom": 14.342, "positions_angstrom": {"As": [[8.686, 11.59, 14.04], [6.747, 11.632, 9.647], [5.204, 8.499, 10.988], [13.806, 10.442, 4.728], [10.919, 1.433, 0.216], [4.781, 8.421, 4.333], [3.057, 2.2, 0.845], [12.103, 3.359, 7.477], [6.027, 6.247, 11.803], [0.232, 0.175, 11.365], [4.458, 5.217, 6.35], [4.968, 11.411, 12.124], [2.729, 2.429, 8.854], [9.468, 12.187, 7.552], [12.471, 12.172, 1.752], [2.357, 13.108, 1.983], [13.28, 2.13, 5.682], [5.442, 3.371, 3.293], [4.74, 1.027, 3.833], [6.461, 0.29, 11.011], [7.373, 0.214, 1.448], [11.904, 9.381, 7.297], [0.811, 7.628, 12.289], [12.224, 7.575, 8.954], [4.318, 0.213, 1.539], [10.606, 1.631, 8.504], [10.954, 3.762, 11.807], [13.521, 6.157, 13.494], [1.305, 5.12, 0.041], [10.318, 9.87, 0.261], [10.961, 10.394, 2.665], [3.073, 12.548, 10.944], [6.988, 12.159, 7.209], [1.481, 8.971, 9.858], [1.512, 11.285, 12.459], [9.199, 11.98, 10.082], [7.183, 5.653, 9.749], [7.887, 6.551, 5.074], [11.198, 7.873, 5.406], [12.288, 14.105, 5.869], [3.147, 1.403, 12.804], [6.746, 2.523, 12.157], [1.114, 8.724, 0.292], [7.484, 9.203, 2.403], [13.723, 2.872, 9.28], [9.454, 13.208, 1.436], [2.845, 9.785, 3.385], [12.149, 1.122, 2.362], [12.664, 5.325, 3.098], [10.218, 6.236, 12.167]], "Se": [[13.196, 6.533, 5.094], [2.377, 5.828, 12.312], [7.026, 0.179, 3.834], [3.478, 10.855, 13.952], [9.217, 11.844, 3.4], [0.562, 13.286, 13.451], [12.149, 14.121, 8.276], [1.569, 9.442, 5.406], [3.744, 12.002, 3.608], [13.17, 7.947, 0.687], [12.922, 4.677, 10.718], [4.738, 3.414, 8.005], [3.485, 4.404, 4.279], [12.102, 11.382, 13.853], [11.789, 3.64, 14.092], [4.418, 3.182, 11.761], [14.288, 1.877, 1.659], [6.715, 9.263, 9.262], [6.811, 4.669, 6.14], [7.774, 3.332, 10.114], [8.87, 14.215, 10.982], [0.118, 10.875, 2.416], [5.587, 7.684, 2.189], [1.201, 4.177, 8.284], [4.985, 3.638, 0.959], [6.535, 10.078, 4.448], [9.318, 6.759, 10.051], [0.997, 2.326, 12.22], [6.696, 10.711, 0.689], [5.819, 13.522, 13.041], [2.895, 11.378, 8.841], [0.261, 7.675, 8.289], [9.786, 6.259, 6.529], [8.555, 5.124, 3.198], [9.508, 9.757, 7.456], [2.031, 0.906, 7.079], [2.156, 6.909, 1.423]], "Te": [[9.152, 1.414, 6.312], [7.982, 6.253, 13.554], [6.816, 0.445, 7.448], [13.732, 11.025, 10.029], [1.056, 0.502, 3.551], [10.442, 6.486, 2.207], [12.157, 9.061, 11.123], [8.672, 2.483, 1.049], [3.576, 7.092, 9.542], [12.049, 0.625, 11.484], [11.372, 3.09, 4.05], [3.756, 13.414, 7.399], [0.097, 12.57, 6.147]]}}, "run_times": ["melt and quench on a learned NEP in LAMMPS, and an anneal on PET-MAD-S 1.6, 6 runs (100 atoms): 748 to 843 s each on 4 vCPUs (Intel Xeon).", "r²SCAN+rVV10 relaxation in VASP, 6 runs (100 atoms): 609 to 1,824 s each on 16 vCPUs (AMD EPYC, Intel Xeon).", "r²SCAN response to a field in VASP, 4 runs (100 atoms): 1,416 to 2,612 s each on 16 vCPUs (AMD EPYC, Intel Xeon).", "r²SCAN+rVV10 force constants in VASP, 4 runs (100 atoms): 373 to 573 s each on 16 vCPUs (AMD EPYC, Intel Xeon).", "r²SCAN+rVV10 elastic constants in VASP, 6 runs (100 atoms): 935 to 1,528 s each on 16 vCPUs (AMD EPYC, Intel Xeon).", "HSE06 levels in VASP, 4 runs (100 atoms): 181 to 256 s each on 16 vCPUs (AMD EPYC).", "r²SCAN optical spectrum in VASP, 4 runs (100 atoms): 434 to 709 s each on 16 vCPUs (AMD EPYC, Intel Xeon)."]}